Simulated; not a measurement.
{"formula": "ZrS2", "space_group": "R-3m", "property": "band gap", "method": {"name": "HSE06, without phonons or spin–orbit coupling, but for the values that name the coupling", "program": "dft", "known_error": "In our tests on 150 semiconductors to which it gave 1 to 4 eV, HSE06 missed the measured gap by 0.3 eV on average, and was up to about 1 eV too narrow in ionic ones."}, "notes": ["HSE06's band edges were sought on its k-mesh, at points where the ground state's bands lie at or near their edges, and where its own levels pointed to a narrower gap. So a place that symmetry doesn't fix is usually taken from those bands, and is only rough.", "Coordinates of k are in the reciprocal axes of the conventional cell."], "structure": {"cell": {"a": 3.676, "c": 35.553}, "sites": [["Zr", "6c", 0, 0, 0.0824], ["S", "6c", 0, 0, 0.2104], ["S", "6c", 0, 0, 0.3752]], "relaxed_in": "r²SCAN+rVV10", "starting_structure": "a calculated one from the Alexandria database"}, "values": {"band_gap_eV": 1.63, "gap_type": "indirect", "valence_top_at": "near k = (0.06, 0.06, 0)", "conduction_bottom_at": "zone-boundary point k = (0.5, 0, 0.5)", "least_direct_gap_eV": 2.43, "least_direct_gap_at": "Γ", "band_gap_with_spin_orbit_eV": 1.63}, "measured": ["Measured on ZrS2 (phase not stated): band gap 1.68 eV (single crystal, 298 K, indirect, E perpendicular to c, optical transmission).", "Measured on ZrS2 (P-3m1): band gap 1.82 eV.", "Measured on ZrS2 (phase not stated): band gap 1.68 eV (indirect)."], "ground_state": {"method": "r²SCAN+rVV10", "program": "dft", "energy_above_hull_meV_per_atom": 0, "band_gap_eV": 1.13, "magnetic_order": "none"}, "notes_on_the_results": {"notes": ["Spin–orbit coupling doesn't change the gap in r²SCAN on this structure, and so is taken not to change HSE06's."]}, "run_times": {"this_property": ["HSE06 single point with band energies, 2 runs (6 atoms, 121 k-points): 11 s (bands at 4 k-points) and 14 s (bands at 1 k-point) on 16 vCPUs (AMD EPYC).", "r²SCAN single point, 2 runs (6 atoms): 6 s (100 k-points) and 7 s (338 k-points) on 4 vCPUs (AMD EPYC).", "r²SCAN single point with band energies, 3 runs (6 atoms, 100 k-points): from 5 s (bands at 8 k-points) to 9 s (bands at 61 k-points) on 4 vCPUs (AMD EPYC), summing to 20 s.", "r²SCAN+SOC single point with band energies (6 atoms, 100 k-points, with a search for the band edges over many further k-points): 6 s on 16 vCPUs (AMD EPYC).", "Together these used 10 vCPU-minutes.", "Of these, the runs added for a study of the band edges with spin–orbit coupling (methods run: r²SCAN, r²SCAN+SOC) used 3.8 vCPU-minutes.", "A calculation may also rest on runs that weren't added for it."]}}